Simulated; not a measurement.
{"formula": "Ca8Ga2Al", "space_group": "C2/m", "property": "plasma frequency and Fermi velocity", "method": {"name": "r²SCAN", "program": "The DFT code and BoltzTraP2 26.3.1", "known_error": "In our tests on 28 metals, its plasma frequencies missed the measured ones by 13% in the median and were mostly too high, most of all in the magnets Fe and FeSn, at 1.7 and 2.6 times the measured."}, "notes": ["BoltzTraP2 interpolated the bands from 524 irreducible k-points. The sums over the Fermi surface are at 300 K, without spin–orbit coupling. The plasma frequency is Drude's, unscreened. All electrons are taken to have one mean free path λ, which isn't calculated. Correlations that make electrons heavier are left out.", "These are the figures of the magnetic order that is given, and can change much with that order."], "caution": "The crystal's structure or ground state is in some doubt; see the notes after the results.", "values": {"plasma_frequency_eV": 1.63, "rms_fermi_velocity_1e5_m_per_s": 3.39, "resistivity_times_mean_free_path_1e-16_ohm_m2": 65.7, "lowest_plasma_frequency_eV": 1.04, "highest_plasma_frequency_eV": 2.12, "resistivity_times_mean_free_path_along_best_axis_1e-16_ohm_m2": 39.9, "resistivity_times_mean_free_path_along_worst_axis_1e-16_ohm_m2": 151, "spin_polarisation_of_current_percent": 53}, "structure": {"cell": {"a": 18.551, "b": 5.315, "c": 7.462, "beta": 110.75}, "sites": [["Ca", "4i", 0.0989, 0, 0.4546], ["Ca", "4i", 0.1706, 0, 0.9589], ["Ca", "4i", 0.3021, 0, 0.6966], ["Ca", "4i", 0.4708, 0, 0.2142], ["Ga", "4i", 0.3204, 0, 0.3065], ["Al", "2a", 0, 0, 0]], "relaxed_in": "r²SCAN", "starting_structure": "a calculated one from the Alexandria database"}, "ground_state": {"method": "r²SCAN", "program": "dft", "energy_above_hull_meV_per_atom": 7, "magnetic_order": "ferromagnetic", "kind_of_order_is_decided_in_this_method": false}, "notes_on_the_results": {"notes": ["The plasma frequency is 2.12 eV along c, 1.56 along b and 1.04 normal to the bc plane, with a root mean square of 1.63.", "The resistivity times λ is 39.9 × 10⁻¹⁶ Ω m² along c, 71.5 along b and 151 normal to the bc plane, with a harmonic mean of 65.7.", "The mean plasma frequency is 1.43 eV for the majority spin and 0.79 eV for the minority spin, which add in squares. In these sums the two spins have 0.21 and 0.06 states per eV and atom, with root-mean-square velocities of 3.37 and 3.47 × 10⁵ m/s. With one relaxation time, the current's spin polarisation is 53%, in favour of the majority spin.", "The remaining notes are on the crystal's structure and ground state.", "The magnetic order is undecided, since no order with opposed spins was tried. DFT often gives a metal weak moments that the real one lacks, so this one's may not be real."]}, "run_times": {"this_property": ["r²SCAN single point with band energies, 5 runs (11 atoms, 315 k-points, spin-polarised): from 47 s (bands at 70 k-points) to 1.7 min (bands at 320 k-points) on 16 vCPUs (AMD EPYC), summing to 6.0 min.", "BoltzTraP2, band interpolation and Boltzmann transport, 3 runs (11 atoms, 11 bands): from 4 s (70 irreducible k-points) to 5 s (524 irreducible k-points) on 4 vCPUs (AMD EPYC), summing to 13 s.", "Together these used 97 vCPU-minutes."]}}